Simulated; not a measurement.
{"formula": "La3InGa3", "space_group": "C2/m", "property": "electric field gradients and quadrupole couplings", "method": {"name": "r²SCAN", "program": "dft", "known_error": "In our tests on 74 crystals, none a known magnet or with a U, 83 quadrupole couplings lay typically 10% from the measured ones, but small ones can be far off, and in four salts with nearly degenerate d orbitals Fe's Mössbauer splittings were mostly 1.6 to 3 times too large."}, "notes": ["The gradients are for atoms at rest. Vzz is the tensor's principal value of largest size. A coupling is the size of eQVzz/h, for the isotope's tabulated quadrupole moment Q (Stone, IAEA, INDC(NDS)-0833, 2021). A site's number counts its element's sites in the structure's order.", "Spin–orbit coupling is left out, which can move the gradients at and beside In. In our tests it moved some heavy elements' by next to nothing, and Bi's in Bi₂Se₃ by over half.", "At La1, La2, La3 and In, a coarser mesh of k-points may change the gradient by up to a quarter, or by 0.04 × 10²¹ V/m² where it is small.", "The gradients are those of the magnetic state, whose order, uneven filling of the orbitals or slight distortion can give a site a gradient or an asymmetry that the structure's symmetry forbids. Where it makes a site's atoms differ, the largest is given. An NQR line leaves out the hyperfine field of that order, which would split it.", "The remaining notes are on the crystal's structure and ground state.", "r²SCAN can give a metal moments that are too large, or that the real one lacks, and can choose the wrong order."], "caution": "Some of these results are doubtful; see the notes after them.", "values": {"sites": {"La1": {"Vzz_1e21_V_per_m2": 8.98, "asymmetry": 0.06, "isotope": "139La", "quadrupole_coupling_size_MHz": 44.7, "highest_NQR_line_MHz": 9.58}, "La2": {"Vzz_1e21_V_per_m2": -3.32, "asymmetry": 0.39, "isotope": "139La", "quadrupole_coupling_size_MHz": 16.6, "highest_NQR_line_MHz": 3.49}, "La3": {"Vzz_1e21_V_per_m2": -3.36, "asymmetry": 0.43, "isotope": "139La", "quadrupole_coupling_size_MHz": 16.7, "highest_NQR_line_MHz": 3.51}, "In": {"Vzz_1e21_V_per_m2": -5.07, "asymmetry": 0.38, "isotope": "115In", "quadrupole_coupling_size_MHz": 94.6, "highest_NQR_line_MHz": 15.6}, "Ga1": {"Vzz_1e21_V_per_m2": 4.0, "asymmetry": 0.38, "Vzz_axis": "at 20° to its shortest bond (to Ga)", "isotope": "69Ga", "quadrupole_coupling_size_MHz": 16.5, "highest_NQR_line_MHz": 8.46}, "Ga2": {"Vzz_1e21_V_per_m2": 3.2, "asymmetry": 0.94, "Vzz_axis": "along c", "isotope": "69Ga", "quadrupole_coupling_size_MHz": 13.2, "highest_NQR_line_MHz": 7.53}, "Ga3": {"Vzz_1e21_V_per_m2": 6.72, "asymmetry": 0.49, "Vzz_axis": "towards a neighbouring In", "isotope": "69Ga", "quadrupole_coupling_size_MHz": 27.8, "highest_NQR_line_MHz": 14.4}}}, "structure": {"cell": {"a": 11.596, "b": 4.626, "c": 15.036, "beta": 110.33}, "sites": [["La", "4i", 0.0222, 0, 0.3744], ["La", "4i", 0.1048, 0, 0.9239], ["La", "4i", 0.2411, 0, 0.2182], ["In", "4i", 0.2607, 0, 0.6049], ["Ga", "4i", 0.3772, 0, 0.4599], ["Ga", "4i", 0.3985, 0, 0.9258], ["Ga", "4i", 0.4669, 0, 0.7749]], "relaxed_in": "r²SCAN", "starting_structure": "a calculated one from the Alexandria database"}, "ground_state": {"method": "r²SCAN", "program": "dft", "energy_above_hull_meV_per_atom": 45, "magnetic_order": "ferromagnetic", "kind_of_order_is_decided_in_this_method": false}, "notes_on_the_results": {"notes": ["By Löwdin's projections, Ga1's p orbital along the axis of Vzz holds 0.69 electrons, and the two across it 0.79 each on average; Ga2's p orbital along the axis of Vzz holds 0.72 electrons, and the two across it 0.84 each on average; Ga3's p orbital along the axis of Vzz holds 0.68 electrons, and the two across it 0.84 each on average. These counts move charge from anions to cations, so they compare only between sites with like neighbours, and to about 0.03 electron. In our tests an imbalance of under 0.2 electron followed the gradient poorly.", "Where the asymmetry is near 1, Vzz's sign and axis say little.", "The remaining notes are on the crystal's structure and ground state.", "The magnetic order is undecided, since the lowest states are too close to rank with confidence."]}, "run_times": {"this_property": ["r²SCAN single point with electric field gradients, 2 runs (14 atoms, spin-polarised): 58 s (288 k-points) and 1.9 min (540 k-points) on 16 vCPUs (AMD EPYC).", "r²SCAN single point (14 atoms, 300 k-points, spin-polarised): 1.9 min on 16 vCPUs (AMD EPYC).", "Together these used 77 vCPU-minutes."]}}